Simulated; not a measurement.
{"formula": "ScIrGa", "space_group": "Pnma", "property": "optical response and colour of a metal", "method": {"name": "r²SCAN", "program": "dft", "known_error": "In our tests on 21 metals, its reflectance near 633 nm missed the measured one by 4 percentage points in the median, but by 19 to 28 in copper, TiN and AuAl₂, and in an earlier test by 38 in VN."}, "notes": ["The spectrum is that of independent particles, without local fields or spin–orbit coupling. The free electrons' damping isn't calculated, but taken as 0.1 eV. The transitions between bands are smeared by 0.1 eV, and their lifetimes, which would smooth peaks and dips, are left out.", "A reflectance is a flat surface's at normal incidence, and the colour is that of its mirror reflection in daylight. They and ε are means over polarisations. The film is free-standing and has that mean ε, and the sunlight is AM1.5G. The sphere is far smaller than the wavelength, and a value for a range is a mean over photon energy. The dip is the lowest clear local minimum from 390 to 750 nm, and its place is only rough.", "The lowest plasmon is taken as the first energy at which ε₁ rises through zero with an ε₂ under 2, or under 5 if that zero is sharp. The strongest peak of energy loss can lie far higher. Over 8 eV ε₁ often grazes zero, so the plasmon can be many eV wide, and another zero could have counted. Its energy hasn't been tested against measurement."], "values": {"unscreened_plasma_energy_of_free_electrons_eV": 3.93, "least_unscreened_plasma_energy_over_polarisations_eV": 2.53, "polarisation_of_plasmon_and_onset": "along b", "lowest_plasmon_eV": 15.72, "interband_onset_eV": null, "reflectance_percent": {"450 nm": 51, "550 nm": 50, "633 nm": 52, "650 nm": 53}, "permittivity_at_633_nm": {"ε1": 0.31, "ε2": 18}, "dip_in_reflectance": {"wavelength_nm": 550, "reflectance_percent": 50}, "interband_ε2": {"0.5 eV": 57, "0.75 eV": 52, "1 eV": 38, "1.25 eV": 29, "1.5 eV": 26, "2 eV": 17, "3 eV": 19, "5 eV": 9.2}, "colour_CIELAB": {"L*": 77, "a*": 1, "b*": -1, "C*": 1}, "sunlight_absorbed_by_an_opaque_piece_percent": 41, "daylight_through_a_10_nm_film_percent": 25, "width_of_hyperbolic_range_eV": 0.0, "absorption_of_a_small_sphere_in_water_um2_per_um3": {"400 to 700 nm": 14, "700 to 1350 nm": 5.2}, "mean_interband_ε2_from_800_to_2500_nm": 40}, "structure": {"cell": {"a": 6.38, "b": 4.257, "c": 7.491}, "sites": [["Sc", "4c", 0.0215, 0.25, 0.1845], ["Ir", "4c", 0.2604, 0.25, 0.8882], ["Ga", "4c", 0.1584, 0.25, 0.5651]], "relaxed_in": "r²SCAN", "starting_structure": "a calculated one from the Alexandria database"}, "ground_state": {"method": "r²SCAN", "program": "dft", "energy_above_hull_meV_per_atom": 9, "magnetic_order": "none"}, "notes_on_the_results": {"notes": ["The free electrons' plasma energy is 3.93 eV (4.0 along a, 4.9 along b and 2.5 along c). The plasmon is given for light polarised along b, where the crystal conducts best. That polarisation's ε₁ first rises through zero at 2.42 eV, but with an ε₂ of 13 that is too damped to count as a plasmon. The lowest zero that is sharp, or has little loss, is the plasmon at 15.72 eV.", "For light polarised along b, the ε₂ of the transitions between bands is already over 1 at 0.3 eV, the lowest energy that is looked at, so no onset is given. A clear window, in which it stays under 1 just above the plasmon, is looked for only where the plasmon lies under 5 eV.", "At 633 nm, by axis, ε is −0.95 + 18i along a, −3.9 + 16i along b and 5.7 + 19i along c. Depending on the polarisation, it reflects 53% along a, 55% along b and 49% along c, a contrast of 6 points.", "The absorption of a small sphere of it in water has no strong, clear peak between 0.5 and 5 eV, but rises to 56 μm² per μm³ by 5 eV. The sphere's plasmon needs ε₁ near −3.5 and a small ε₂.", "From 1.69 eV to 2.97 eV, ε₁ is negative for one polarisation and positive for another, and that is the widest of several such stretches. But to count as hyperbolic it has to be larger in size than ε₂ in both, and no such range is 0.05 eV wide. Within that stretch it comes nearest at 1.91 eV, where ε is −1.7 + 19i along a, −4.6 + 16i along b and 5.3 + 19i along c."]}, "run_times": {"this_property": ["r²SCAN single point with independent-particle optics (12 atoms, 280 k-points, 140-point k-mesh for the optics, 185 bands, k·p interpolation between the k-points): 2.0 min on 4 vCPUs (AMD EPYC)."]}}